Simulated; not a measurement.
{"formula": "CaAg2Zn4", "space_group": "I4/mmm", "property": "electric field gradients and quadrupole couplings", "method": {"name": "r²SCAN", "program": "dft", "known_error": "In our tests on 74 crystals, 83 quadrupole couplings of various elements lay typically 10% from the measured ones, and within 25% four times in five, though small ones can be far off."}, "notes": ["The gradients are for atoms at rest. Vzz is the tensor's principal value of largest size. A coupling is the size of eQVzz/h, for the isotope's tabulated quadrupole moment Q (Stone, IAEA, INDC(NDS)-0833, 2021)."], "caution": "Some of these results are doubtful; see the notes after them.", "structure": {"cell": {"a": 6.738, "c": 5.359}, "sites": [["Ca", "2a", 0, 0, 0], ["Ag", "4d", 0, 0.5, 0.25], ["Zn", "8h", 0.313, 0.313, 0]], "relaxed_in": "r²SCAN", "starting_structure": "a calculated one from the Alexandria database"}, "values": {"sites": {"Ca": {"Vzz_1e21_V_per_m2": null}, "Ag": {"Vzz_1e21_V_per_m2": -3.72, "asymmetry": 0.0}, "Zn": {"Vzz_1e21_V_per_m2": -2.24, "asymmetry": 0.18, "Vzz_axis": "at right angles to c", "isotope": "67Zn", "quadrupole_coupling_size_MHz": 6.6, "highest_NQR_line_MHz": 1.97}}}, "ground_state": {"method": "r²SCAN", "program": "dft", "energy_above_hull_meV_per_atom": 41, "magnetic_order": "none"}, "notes_on_the_results": {"notes": ["In 10²¹ V/m², Vzz comes out as −0.25 (asymmetry 0.00) at Ca. That isn't given as a value, since it changes much with the k-points.", "At Ag, a coarser mesh of k-points may change the gradient by up to a quarter, or by 0.04 × 10²¹ V/m² where it is small."]}, "run_times": {"this_property": ["r²SCAN single point with electric field gradients (7 atoms, 15×15×15 k-mesh): 14 s on 16 vCPUs (AMD EPYC).", "r²SCAN single point with electric field gradients (7 atoms, 1,536 k-points): 20 s on 4 vCPUs (AMD EPYC).", "Together these used 5.1 vCPU-minutes."]}}